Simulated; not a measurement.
{"formula": "Ni5Pt7", "space_group": "Pm", "property": "band gap", "method": {"name": "HSE06, without phonons or spin–orbit coupling", "program": "dft", "known_error": "In our tests HSE06 closed several narrow gaps, of up to 0.3 eV, and an optical one of 0.75 eV. A zero can also be false where the real crystal has a lower symmetry."}, "notes": ["The remaining notes are on the crystal's structure and ground state.", "r²SCAN can give a metal moments that are too large, or that the real one lacks, and can choose the wrong order."], "values": {"band_gap_eV": 0.0}, "structure": {"cell": {"a": 6.528, "b": 2.717, "c": 9.239, "beta": 90.83}, "sites": [["Ni", "1a", 0, 0, 0], ["Ni", "1a", 0.3274, 0, 0.3209], ["Ni", "1a", 0.655, 0, 0.168], ["Ni", "1b", 0.3366, 0.5, 0.087], ["Ni", "1b", 0.9999, 0.5, 0.7605], ["Pt", "1a", 0.316, 0, 0.847], ["Pt", "1a", 0.6743, 0, 0.6757], ["Pt", "1a", 0.9943, 0, 0.498], ["Pt", "1b", 0.3283, 0.5, 0.582], ["Pt", "1b", 0.6484, 0.5, 0.4005], ["Pt", "1b", 0.6728, 0.5, 0.9362], ["Pt", "1b", 1.006, 0.5, 0.2339]], "relaxed_in": "r²SCAN", "starting_structure": "a calculated one from the Alexandria database"}, "ground_state": {"method": "r²SCAN", "program": "dft", "energy_above_hull_meV_per_atom": 48, "band_gap_eV": 0.0, "band_gap_with_spin_orbit_eV": 0.0, "magnetic_order": "ferromagnetic"}, "notes_on_the_results": {"notes": ["Neither spin has a gap at the Fermi level in HSE06."]}, "run_times": {"this_property": ["HSE06 single point with band energies (12 atoms, 96 k-points, bands at 8 k-points, spin-polarised): 6.6 min on 16 vCPUs (Intel Xeon).", "HSE06 single point (12 atoms, 96 k-points, spin-polarised): 93 s on 16 vCPUs (AMD EPYC).", "Together these used 2.2 vCPU-hours."]}}